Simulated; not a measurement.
{"formula": "YZn", "space_group": "Pnma", "property": "electric field gradients and quadrupole couplings", "method": {"name": "r²SCAN", "program": "dft", "known_error": "In our tests on 74 crystals, none a known magnet or with a U, 83 quadrupole couplings lay typically 10% from the measured ones, but small ones can be far off, and in four salts with nearly degenerate d orbitals Fe's Mössbauer splittings were mostly 1.6 to 3 times too large."}, "notes": ["The gradients are for atoms at rest. Vzz is the tensor's principal value of largest size. A coupling is the size of eQVzz/h, for the isotope's tabulated quadrupole moment Q (Stone, IAEA, INDC(NDS)-0833, 2021).", "The gradients are those of the magnetic state, whose order, uneven filling of the orbitals or slight distortion can give a site a gradient or an asymmetry that the structure's symmetry forbids. Where it makes a site's atoms differ, the largest is given. An NQR line leaves out the hyperfine field of that order, which would split it."], "caution": "Some of these results are doubtful; see the notes after them.", "values": {"sites": {"Y": {"Vzz_1e21_V_per_m2": -2.2, "asymmetry": 0.95}, "Zn": {"Vzz_1e21_V_per_m2": 5.7, "asymmetry": 0.09, "Vzz_axis": "at 85° to its shortest bond (to Zn)", "isotope": "67Zn", "quadrupole_coupling_size_MHz": 16.8, "highest_NQR_line_MHz": 5.04}}}, "structure": {"cell": {"a": 6.931, "b": 4.501, "c": 5.993}, "sites": [["Y", "4c", 0.1696, 0.25, 0.1331], ["Zn", "4c", 0.0412, 0.25, 0.6292]], "relaxed_in": "r²SCAN", "starting_structure": "a calculated one from the Open Quantum Materials Database"}, "ground_state": {"method": "r²SCAN", "program": "dft", "energy_above_hull_meV_per_atom": 26, "magnetic_order": "ferromagnetic"}, "notes_on_the_results": {"notes": ["Among the atoms of Zn, Vzz lies along 2 different directions.", "At Y, a coarser mesh of k-points may change the gradient by up to a quarter, or by 0.04 × 10²¹ V/m² where it is small.", "Where the asymmetry is near 1, Vzz's sign and axis say little.", "The remaining notes are on the crystal's structure and ground state.", "The crystal lies 26 meV per atom above another structure of this formula, a measured one (COD 1541248) in space group Pm-3m.", "DFT often gives a metal weak moments that the real one lacks, so this one's may not be real."]}, "run_times": {"this_property": ["r²SCAN single point with electric field gradients, 2 runs (8 atoms, spin-polarised): 50 s (1,008 k-points) and 94 s (2,080 k-points) on 16 vCPUs (AMD EPYC)."]}}